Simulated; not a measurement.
{"formula": "Gd2ReB6", "space_group": "Pbam", "property": "Bader charges", "method": {"name": "r²SCAN, with Bader's analysis of the density", "program": "our DFT code", "known_error": "In our tests on over 100 crystals, our DFT code's and VASP's mean charges of an element differed by 0.01 e in the median, and by about 0.3 e at most, in perchlorates, where our DFT code's match a calculation with all the electrons."}, "notes": ["Sites are numbered by element in the order of the structure's list, and are given only where an element's atoms differ by 0.05 e or more.", "A Bader charge is not an oxidation state: in a salt it's usually smaller, and in an alloy it also counts how the atoms share the space.", "Our own script averages the atoms' charges, and gives any maximum of the density on a bond between two like atoms of a non-metal or metalloid to those atoms.", "Electrons between the atoms, as in an electride, count as an atom's unless the density has a maximum there.", "The values leave out spin–orbit coupling.", "The remaining notes are on the crystal's structure and ground state.", "r²SCAN can choose the wrong magnetic order in a metal."], "caution": "The crystal's structure or ground state is in some doubt; see the notes after the results.", "structure": {"cell": {"a": 9.222, "b": 11.602, "c": 3.714}, "sites": [["Gd", "4g", 0.0574, 0.1301, 0], ["Gd", "4g", 0.1757, 0.414, 0], ["Re", "4g", 0.1384, 0.6792, 0], ["B", "4h", 0.0162, 0.2882, 0.5], ["B", "4h", 0.0536, 0.5677, 0.5], ["B", "4h", 0.1014, 0.9716, 0.5], ["B", "4h", 0.1311, 0.8134, 0.5], ["B", "4h", 0.2094, 0.2343, 0.5], ["B", "4h", 0.2476, 0.5822, 0.5]], "relaxed_in": "r²SCAN", "starting_structure": "a calculated one from the Open Quantum Materials Database"}, "values": {"mean_charges_e": {"Gd": 1.57, "Re": 0.25, "B": -0.56}, "charges_of_unlike_sites_e": {"Gd1": 1.47, "Gd2": 1.66, "B1": -0.56, "B2": -0.51, "B3": -0.71, "B4": -0.51, "B5": -0.55, "B6": -0.55}, "mean_basin_volumes_Å3": {"Gd": 14.3, "Re": 15.5, "B": 9.2}}, "ground_state": {"method": "r²SCAN", "program": "our DFT code", "energy_above_hull_meV_per_atom": 0, "magnetic_order": "ferromagnetic", "kind_of_order_is_decided_in_this_method": false}, "notes_on_the_results": {"notes": ["The remaining notes are on the crystal's structure and ground state.", "The magnetic order is undecided, since the lowest states are too close to rank with confidence."]}, "run_times": {"this_property": ["Our DFT code, r²SCAN single point with Bader charges (36 atoms, 240 k-points, spin-polarised): 2.8 min on 16 vCPUs (AMD EPYC)."]}}